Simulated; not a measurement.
{"formula": "YZnGa", "space_group": "Imm2", "property": "optical response and colour of a metal", "method": {"name": "r²SCAN", "program": "dft", "known_error": "In our tests on 21 metals, its reflectance near 633 nm missed the measured one by 4 percentage points in the median, but by 19 to 28 in copper, TiN and AuAl₂, and in an earlier test by 38 in VN."}, "notes": ["The spectrum is that of independent particles, without local fields or spin–orbit coupling. The free electrons' damping isn't calculated, but taken as 0.1 eV. The transitions between bands are smeared by 0.1 eV, and their lifetimes, which would smooth peaks and dips, are left out.", "A reflectance is a flat surface's at normal incidence, and the colour is that of its mirror reflection in daylight. They and ε are means over polarisations. The film is free-standing and has that mean ε, and the sunlight is AM1.5G. The sphere is far smaller than the wavelength, and a value for a range is a mean over photon energy. The dip is the lowest clear local minimum from 390 to 750 nm, and its place is only rough.", "The lowest plasmon is taken as the first energy at which ε₁ rises through zero with an ε₂ under 2, or under 5 if that zero is sharp. The strongest peak of energy loss can lie far higher. Over 8 eV ε₁ often grazes zero, so the plasmon can be many eV wide, and another zero could have counted. Its energy hasn't been tested against measurement."], "caution": "The crystal's structure or ground state is in some doubt; see the notes after the results.", "values": {"unscreened_plasma_energy_of_free_electrons_eV": 5.11, "least_unscreened_plasma_energy_over_polarisations_eV": 4.67, "polarisation_of_plasmon_and_onset": "along b", "lowest_plasmon_eV": 14.03, "interband_onset_eV": null, "reflectance_percent": {"450 nm": 41, "550 nm": 41, "633 nm": 53, "650 nm": 56}, "permittivity_at_633_nm": {"ε1": -4.1, "ε2": 12}, "dip_in_reflectance": {"wavelength_nm": 500, "reflectance_percent": 39}, "interband_ε2": {"0.5 eV": 37, "0.75 eV": 16, "1 eV": 11, "1.25 eV": 15, "1.5 eV": 28, "2 eV": 11, "3 eV": 11, "5 eV": 10}, "plasmonic_quality_−ε1/ε2_at_633_nm": 0.35, "colour_CIELAB": {"L*": 72, "a*": 9, "b*": 4, "C*": 9}, "sunlight_absorbed_by_an_opaque_piece_percent": 45, "daylight_through_a_10_nm_film_percent": 40, "width_of_hyperbolic_range_eV": 0.0, "absorption_of_a_small_sphere_in_water_um2_per_um3": {"400 to 700 nm": 19, "700 to 1350 nm": 6.4}, "mean_interband_ε2_from_800_to_2500_nm": 19}, "structure": {"cell": {"a": 4.344, "b": 7.355, "c": 7.534}, "sites": [["Y", "2a", 0, 0, 0], ["Y", "2b", 0, 0.5, 0.0023], ["Zn", "4d", 0, 0.2473, 0.3346], ["Ga", "4d", 0, 0.2509, 0.6676]], "relaxed_in": "r²SCAN", "starting_structure": "a calculated one from the Alexandria database"}, "ground_state": {"method": "r²SCAN", "program": "dft", "energy_above_hull_meV_per_atom": 38, "magnetic_order": "none"}, "notes_on_the_results": {"notes": ["The free electrons' plasma energy is 5.11 eV (4.7 along a, 5.9 along b and 4.7 along c). The plasmon is given for light polarised along b, where the crystal conducts best. That polarisation's ε₁ first rises through zero at 2.33 eV, but with an ε₂ of 11 that is too damped to count as a plasmon. The lowest zero that is sharp, or has little loss, is the plasmon at 14.03 eV.", "Up to 8 eV, the mean ε₂ of the transitions between bands has local peaks of 37 at 0.5 eV, 28 at 1.5 eV and 15 at 4.2 eV. For light polarised along b, the ε₂ of the transitions between bands is already over 1 at 0.3 eV, the lowest energy that is looked at, so no onset is given. A clear window, in which it stays under 1 just above the plasmon, is looked for only where the plasmon lies under 5 eV.", "At 633 nm, depending on the polarisation, it reflects 55% along a, 51% along b and 55% along c, a contrast of 4 points.", "Between 0.5 and 5 eV, a small sphere of it in water absorbs with its most prominent peak at 2.21 eV, where its cross-section for each volume is 22 μm² per μm³ and ε is −0.38 + 9.0i for the polarisation that absorbs most. By 5 eV that cross-section has risen further, to 56. The sphere's plasmon needs ε₁ near −3.5 and a small ε₂.", "From 2.66 eV to 4.23 eV, ε₁ is negative for one polarisation and positive for another, and that is the widest of several such stretches. But to count as hyperbolic it has to be larger in size than ε₂ in both, and no such range is 0.05 eV wide. Within that stretch it comes nearest at 4.06 eV, where ε is 4.7 + 17i along a, −2.2 + 8.7i along b and 4.6 + 17i along c.", "The remaining notes are on the crystal's structure and ground state.", "The crystal's structure is within 0.1 Å of space group P-6m2.", "The crystal lies 38 meV per atom above another structure of this formula, one built by analogy with a form of ErZnGa, in space group P6_3mc.", "Another structure of this formula, one from the Materials Project in space group P6_3/mmc, lies 13 meV per atom below the crystal."]}, "run_times": {"this_property": ["r²SCAN single point with independent-particle optics (6 atoms, 500 k-points, 250-point k-mesh for the optics, 84 bands, k·p interpolation between the k-points): 3.1 min on 4 vCPUs (Intel Xeon)."]}}